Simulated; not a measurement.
{"formula": "Mg2Sn2AsP3", "space_group": "C2", "property": "shifts of the vibrations at Γ with pressure", "method": {"name": "harmonic modes at Γ, from force constants by displacements in r²SCAN+rVV10, in cells with 2% less and more volume, with the shape and atoms relaxed", "program": "The DFT code, with our own scripts for the modes and their slopes", "known_error": "In our tests on 14 insulators without moments, half of 62 measured slopes, all under 10 cm⁻¹ per GPa, were met within 0.4, and nine in ten within 1.1."}, "notes": ["A Grüneisen parameter is −d ln ν/d ln V, and a slope is that times the frequency over the bulk modulus, both at zero pressure and 0 K.", "In our tests, two codes' Grüneisen parameters differed by up to 0.15 for lines above 170 cm⁻¹, and mostly by up to 0.4 for those from 90 to 150, and none under 90 was compared. For a line near 90 cm⁻¹ that pressure softens fast, they were −5.9 and −4.4.", "Polar modes are taken at their transverse frequencies.", "The cell's angles change too, so the axes' changes needn't add up to the volume's.", "The values leave out spin–orbit coupling.", "The remaining notes are on the crystal's structure and ground state.", "The gap in r²SCAN+rVV10 is typically 20 to 30% too narrow, by our tests."], "structure": {"cell": {"a": 12.981, "b": 5.911, "c": 5.949, "beta": 117.08}, "sites": [["Mg", "4c", 0.129, 0, 0.871], ["Sn", "4c", 0.1257, 0.4899, 0.3791], ["As", "2a", 0, 0.7481, 0], ["P", "2b", 0, 0.2456, 0.5], ["P", "4c", 0.2496, 0.2421, 0.2555]], "relaxed_in": "r²SCAN+rVV10", "starting_structure": "a calculated one from the Open Quantum Materials Database"}, "values": {"highest_mode_slope_cm-1_per_GPa": 8.8, "highest_mode_gruneisen_parameter": 1.51, "least_gruneisen_parameter_of_modes_from_50_cm-1": -1.7, "modes": [{"frequency_cm-1": 81, "symmetry": "B", "allowed_in": "Raman and infrared", "gruneisen_parameter": -1.7, "slope_cm-1_per_GPa": -2.2, "kinetic_energy_and_motion": "Sn 54%, As 19%"}, {"frequency_cm-1": 81, "symmetry": "A", "allowed_in": "Raman and infrared", "gruneisen_parameter": -1.6, "slope_cm-1_per_GPa": -2.2, "kinetic_energy_and_motion": "Sn 56%, P 16%, As 15%"}, {"frequency_cm-1": 105, "symmetry": "B", "allowed_in": "Raman and infrared", "gruneisen_parameter": -0.4, "slope_cm-1_per_GPa": -0.7, "kinetic_energy_and_motion": "Sn 39%, As 36%, Mg 17%"}, {"frequency_cm-1": 111, "symmetry": "A", "allowed_in": "Raman and infrared", "gruneisen_parameter": -0.4, "slope_cm-1_per_GPa": -0.7, "kinetic_energy_and_motion": "Sn 64%, Mg 16%"}, {"frequency_cm-1": 120, "symmetry": "B", "allowed_in": "Raman and infrared", "gruneisen_parameter": -0.7, "slope_cm-1_per_GPa": -1.3, "kinetic_energy_and_motion": "Mg 38%, P 36%, Sn 17%"}, {"frequency_cm-1": 128, "symmetry": "A", "allowed_in": "Raman and infrared", "gruneisen_parameter": -0.7, "slope_cm-1_per_GPa": -1.4, "kinetic_energy_and_motion": "P 42%, Mg 33%, Sn 25%"}, {"frequency_cm-1": 209, "symmetry": "A", "allowed_in": "Raman and infrared", "gruneisen_parameter": 1.07, "slope_cm-1_per_GPa": 3.6, "kinetic_energy_and_motion": "Sn 47%, As 43%"}, {"frequency_cm-1": 223, "symmetry": "B", "allowed_in": "Raman and infrared", "gruneisen_parameter": 1.2, "slope_cm-1_per_GPa": 4.3, "kinetic_energy_and_motion": "As 69%, Sn 26%"}, {"frequency_cm-1": 235, "symmetry": "B", "allowed_in": "Raman and infrared", "gruneisen_parameter": 1.14, "slope_cm-1_per_GPa": 4.3, "kinetic_energy_and_motion": "Mg 53%, Sn 31%"}, {"frequency_cm-1": 242, "symmetry": "B", "allowed_in": "Raman and infrared", "gruneisen_parameter": 1.22, "slope_cm-1_per_GPa": 4.8, "kinetic_energy_and_motion": "P 50%, As 25%, Mg 22%"}, {"frequency_cm-1": 247, "symmetry": "A", "allowed_in": "Raman and infrared", "gruneisen_parameter": 1.1, "slope_cm-1_per_GPa": 4.4, "kinetic_energy_and_motion": "Mg 52%, Sn 25%, P 18%"}, {"frequency_cm-1": 263, "symmetry": "A", "allowed_in": "Raman and infrared", "gruneisen_parameter": 1.16, "slope_cm-1_per_GPa": 5.0, "kinetic_energy_and_motion": "Mg 53%, P 27%"}, {"frequency_cm-1": 312, "symmetry": "B", "allowed_in": "Raman and infrared", "gruneisen_parameter": 1.6, "slope_cm-1_per_GPa": 8.1, "kinetic_energy_and_motion": "Mg 49%, P 43%; stretches Mg–P"}, {"frequency_cm-1": 317, "symmetry": "A", "allowed_in": "Raman and infrared", "gruneisen_parameter": 1.42, "slope_cm-1_per_GPa": 7.3, "kinetic_energy_and_motion": "P 66%, Mg 26%"}, {"frequency_cm-1": 323, "symmetry": "B", "allowed_in": "Raman and infrared", "gruneisen_parameter": 1.19, "slope_cm-1_per_GPa": 6.2, "kinetic_energy_and_motion": "P 93%; stretches Sn–P"}, {"frequency_cm-1": 326, "symmetry": "A", "allowed_in": "Raman and infrared", "gruneisen_parameter": 1.34, "slope_cm-1_per_GPa": 7.1, "kinetic_energy_and_motion": "P 83%; stretches Sn–P"}, {"frequency_cm-1": 332, "symmetry": "B", "allowed_in": "Raman and infrared", "gruneisen_parameter": 1.22, "slope_cm-1_per_GPa": 6.6, "kinetic_energy_and_motion": "P 77%; stretches Sn–P"}, {"frequency_cm-1": 342, "symmetry": "A", "allowed_in": "Raman and infrared", "gruneisen_parameter": 1.8, "slope_cm-1_per_GPa": 9.9, "kinetic_energy_and_motion": "Mg 50%, P 49%; stretches Mg–P"}, {"frequency_cm-1": 345, "symmetry": "B", "allowed_in": "Raman and infrared", "gruneisen_parameter": 1.63, "slope_cm-1_per_GPa": 9.1, "kinetic_energy_and_motion": "P 62%, Mg 32%; stretches Mg–P and Sn–P"}, {"frequency_cm-1": 355, "symmetry": "B", "allowed_in": "Raman and infrared", "gruneisen_parameter": 1.63, "slope_cm-1_per_GPa": 9.4, "kinetic_energy_and_motion": "P 55%, Mg 44%; stretches Mg–P"}, {"frequency_cm-1": 362, "symmetry": "A", "allowed_in": "Raman and infrared", "gruneisen_parameter": 1.51, "slope_cm-1_per_GPa": 8.8, "kinetic_energy_and_motion": "P 64%, Mg 34%; stretches Mg–P"}], "bulk_modulus_GPa": 62, "percent_change_of_axes_for_1_percent_of_volume": {"a": 0.34, "b": 0.34, "c": 0.32}}, "ground_state": {"method": "r²SCAN+rVV10", "program": "dft", "energy_above_hull_meV_per_atom": 2, "magnetic_order": "none"}, "notes_on_the_results": {"notes": ["A separate calculation of its harmonic spectrum, by frozen waves, found no imaginary mode at its own wavevectors."]}, "run_times": {"this_property": ["r²SCAN+rVV10 relaxation in a fixed cell, 7 runs (8 atoms, 200 k-points): from 12 s (3 steps) to 23 s (5 steps) on 16 vCPUs (AMD EPYC), summing to 1.9 min.", "r²SCAN+rVV10 finite-difference Γ-point phonons with their ground state, 3 runs (8 atoms, 75 k-points): 46 to 76 s each on 16 vCPUs (AMD EPYC), summing to 3.1 min.", "Together these used 81 vCPU-minutes."]}}